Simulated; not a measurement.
{"formula": "Sc7CBr12", "space_group": "R3", "property": "surface energy and band edges", "of": {"face": "(4 -3 -1 1)", "terminations": ["Br (out of ScBr), with Br at 0.75 Å, ScBr (out of Sc2Br) at 1.64 Å, Br (out of ScBr) at 1.87 Å, Sc (out of Sc2Br) at 2.47 Å, Br at 2.61 Å, Br at 2.76 Å, ScBr at 3.09 Å, C at 3.54 Å, Br at 3.81 Å, Sc (out of ScBr) at 4.05 Å and Br at 4.23 Å beneath it as cut", "Br (out of ScBr), with Br at 0.61 Å, ScBr (out of Sc2Br) at 1.66 Å, Br at 1.86 Å, Sc (out of ScBr) at 2.10 Å, Sc (out of Sc2Br) at 2.41 Å, Br at 2.61 Å, Br at 2.89 Å, ScBr at 3.06 Å, C at 3.57 Å, Br at 3.71 Å, Sc (out of ScBr) at 4.07 Å and Br at 4.37 Å beneath it as cut"]}, "method": {"name": "r²SCAN+rVV10 on a slab", "program": "dft", "known_error": "Magnets with a gap are untested, and on ten faces of other crystals ionisation energies were on average 0.8 eV too low in r²SCAN and 0.4 eV off in HSE06, and up to 1.7 and 1.1 too low."}, "notes": ["The slab was started in the crystal's magnetic order, and no other was tried at the face.", "The cut isn't flat, but goes round some atoms.", "The cut breaks 8.2 Sc–Br (2.75 to 3.04 Å) bonds per nm², for the two new faces together.", "The slab's two sides differ, so its energy and stress are their means, and any pair of numbers is in the order of the terminations.", "The slab's atoms weren't shaken in DFT, so any distortion that orders the orbitals at the face may have been missed. In our tests with a U on six faces whose ions have a choice of orbitals, shaking lowered two surface energies, by 12 and 23%.", "The slab is bare and stoichiometric. A learned potential (PET-OMat) chose its cut and starting positions, from which r²SCAN+rVV10 relaxed it, with its middle held. A reconstruction may have been missed.", "The remaining notes are on the crystal's structure and ground state.", "r²SCAN+rVV10 can choose the wrong magnetic order, or give one to a crystal that really has none."], "caution": "The crystal's structure or ground state is in some doubt; see the notes after the results.", "values": {"mean_surface_energy_J_per_m2": 0.4, "ionisation_energy_eV": [4.42, 3.75], "electron_affinity_eV": [4.32, 3.65], "mean_tensile_surface_stress_averaged_over_directions_N_per_m": -0.1, "outer_atoms_move_out_from_slab_middle_A": [{"Br": -0.09}, {"Br": -0.07}]}, "structure": {"cell": {"a": 13.612, "c": 9.176}, "sites": [["Sc", "3a", 0, 0, 0], ["Sc", "9b", 0.0425, 0.8914, 0.3304], ["Sc", "9b", 0.1562, 0.0442, 0.6136], ["C", "3a", 0, 0, 0.4794], ["Br", "9b", 0.0239, 0.4384, 0.1393], ["Br", "9b", 0.0506, 0.8741, 0.8114], ["Br", "9b", 0.102, 0.7444, 0.1444], ["Br", "9b", 0.1892, 0.0542, 0.1426]], "relaxed_in": "r²SCAN+rVV10", "starting_structure": "a calculated one from the Materials Project", "slab": {"atoms": 240, "thickness_A": 18.5, "surface_cell": {"a": 16.42, "b": 19.92, "gamma": 102.9}}}, "ground_state": {"method": "r²SCAN+rVV10", "program": "dft", "energy_above_hull_meV_per_atom": 0, "magnetic_order": "antiferromagnetic", "kind_of_order_is_decided_in_this_method": false}, "notes_on_the_results": {"notes": ["HSE06 wasn't run on this slab, and so gives no band edges, but it gives the crystal a gap of 0.55 eV.", "The remaining notes are on the crystal's structure and ground state.", "The magnetic order is undecided, since the lowest states are too close to rank with confidence.", "In its magnetic order, a distortion shifts atoms by up to 0.02 Å, which is averaged out in the structure that is given.", "In r²SCAN+rVV10, a gap as narrow as this crystal's is often half the real one, or less."]}, "run_times": {"this_property": ["The learned potential PET-OMat, first guess at the structure, which DFT may not use (80 atoms): 10 s on 4 vCPUs (AMD EPYC).", "The learned potential PET-OMat, screening and relaxations of candidate slabs, 6 runs: from 10 s (at most 96 atoms) to 6.3 min (at most 200 atoms, 4 faces) on 16 vCPUs, summing to 18 min.", "r²SCAN+rVV10 single point, 8 runs (4 k-points, spin-polarised, cell with vacuum): from 7.0 min (160 atoms) to 17 min (240 atoms) on 32 vCPUs, summing to 95 min.", "r²SCAN+rVV10 single point, 4 runs (spin-polarised): from 4.1 min (80 atoms, 20 k-points) to 6.5 min (160 atoms, 4 k-points, cell with vacuum) on 16 vCPUs (AMD EPYC), summing to 19 min.", "r²SCAN+rVV10 relaxation in a fixed cell, 6 runs (4 k-points, spin-polarised, cell with vacuum): from 9.1 min (160 atoms, 4 steps) to 36 min (240 atoms, 8 steps) on 32 vCPUs, summing to 2.1 h.", "r²SCAN+rVV10 single point with band energies, 3 runs (240 atoms, 4 k-points, bands at 10 k-points, spin-polarised, cell with vacuum): 17 to 36 min each on 32 vCPUs, summing to 79 min.", "r²SCAN+rVV10 single point with band energies, 2 runs (80 atoms, bands at 1 k-point, spin-polarised): 62 s (4 k-points) and 2.5 min (12 k-points) on 16 vCPUs (AMD EPYC).", "HSE06 single point with band energies, 2 runs (80 atoms, 2 k-points, spin-polarised): 7.4 min (bands at 3 k-points) and 16 min (bands at 7 k-points) on 32 vCPUs (AMD EPYC).", "Together these used 184 vCPU-hours.", "These runs were for 3 cuts of its faces together."]}}